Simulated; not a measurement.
{"formula": "Al5C3N", "space_group": "P6_3/mmc", "property": "spin–orbit splittings at the band edges", "method": {"name": "r²SCAN with spin–orbit coupling", "program": "dft", "known_error": "In our tests on 11 semiconductors with no atom heavier than tellurium, r²SCAN's split-off energies were typically 5% under the measured ones (in Carrier and Wei, arXiv:cond-mat/0403409), while its gaps are usually too narrow, and its spin splittings have had only one test against measurement (Sakano et al., arXiv:1205.3005)."}, "notes": ["The bands, and so the gap, were made self-consistent with spin–orbit coupling, with no atom moved.", "The crystal has an inversion, which with time reversal keeps every level twofold, so no band's spins are split.", "The remaining notes are on the crystal's structure and ground state.", "A measured crystal that otherwise matches it is reported with a distortion to a lower symmetry, which the calculated one lacks.", "The gap in r²SCAN is typically 20 to 30% too narrow, by our tests."], "structure": {"cell": {"a": 3.328, "c": 20.804}, "sites": [["Al", "2c", "1/3", "2/3", 0.25], ["Al", "4e", 0, 0, 0.1541], ["Al", "4f", "1/3", "2/3", 0.0479], ["C", "2a", 0, 0, 0], ["C", "4f", "1/3", "2/3", 0.1401], ["N", "2b", 0, 0, 0.25]], "relaxed_in": "r²SCAN", "starting_structure": "a measured one from the Crystallography Open Database"}, "values": {"r²SCAN_gap_without_the_coupling_eV": 1.84, "r²SCAN_gap_with_the_coupling_eV": 1.84, "valence_top_at": "Γ", "conduction_bottom_at": "M", "valence_spin_splitting_meV": 0, "valence_spin_splitting_coefficient_α_eV_Å": 0, "conduction_spin_splitting_meV": 0, "conduction_spin_splitting_coefficient_α_eV_Å": 0}, "measured": ["Measured on Al5C3N (alloy, P63/mmc): band gap 2.2 eV."], "ground_state": {"method": "r²SCAN", "program": "dft", "energy_above_hull_meV_per_atom": 46, "magnetic_order": "none"}, "notes_on_the_results": {"notes": ["Without the coupling, neither edge is a threefold level that lies clear of the other bands, so no split-off energy is given.", "The remaining notes are on the crystal's structure and ground state.", "The crystal's relaxation began in space group P6_3mc with 18 atoms in the primitive cell, and ended within 0.03 Å of the higher symmetry of space group P6_3/mmc."]}, "run_times": {"this_property": ["r²SCAN+SOC single point with band energies (18 atoms, 98 k-points, with a search for the band edges): 69 s on 16 vCPUs (AMD EPYC)."]}}